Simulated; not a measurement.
{"material": "amorphous SiO₂/largely crystalline HfO₂ with an oxide layer of 75% Ti and 25% Tb", "family": "dipole layers between amorphous silica and largely crystalline hafnia", "design": {"dopant": "Tb", "codopant": "Ti", "share": 75}, "added_cations_1e14_per_cm2": {"Tb": 1.81, "Ti": 5.44}, "method": "Learned potentials made this structure. NEP89 quenched the two films, and PET-MAD relaxed them, and then, with every mass set to 25 u, melted the middle of the stack at 5000 K, held it at 3200 K for 4.5 ps, cooled it to 1400 K in 9 ps and then to 100 K, and relaxed it. r²SCAN in our DFT code at 500 eV (PAW, Γ point, dipole correction) then relaxed it for up to 12 steps, towards 0.12 eV/Å. Atoms tagged 0 stayed where the potentials put them, and those tagged 2 moved as one body. The undoped stacks' and crystalline oxides' values were calculated beforehand in our DFT code, with the same PAW files. A threshold shift is the vacuum step of a blank, which is the same stack with a layer of HfO₂, less this stack's. The learned potential is poor for open 4f shells, so it melted Y in place of Tb, and only the DFT relaxation tells the two apart. There Tb is trivalent, with its 4f electrons held in the core, so their levels are left out of the gap.", "check_against_measurements": "This method missed its check: for six elements, differences between mean shifts were 0.32 V off, where 0.25 was allowed and predicting no change gives 0.44. That supports a large change's direction, and not its size. The other quantities are unchecked. No measured shift was compared for Tb. Measured with Ti alone, in other stacks: about +0.25 V for 1 nm of its oxide (Maeng et al., Applied Physics Letters 96, 082905, 2010).", "limits": "There is no silicon channel, gate metal or fixed charge, and the layer was put at the interface by hand. The potentials have no explicit long-range electrostatics. PET-MAD's energies favour large dipoles more than r²SCAN's do, so it probably exaggerates differences between layers. The slab's free faces can set its gap. The melt's height is fixed by an assumed volume for each oxide, which the added thickness mostly repeats.", "note": "This is one small glass. Its step scatters from glass to glass by 0.6 to 1.2 V, depending on the layer, so only the mean of many is a prediction. A state's shares are as our DFT code divides it among the atoms, and another division would give other shares.", "caution": "Some of these results are doubtful; see the notes after them.", "zero_of_the_shifts": "The blank only adds HfO₂ to HfO₂, which should shift nothing, yet its vacuum step lies 0.26 ± 0.05 V from that of the stack with no layer, for an unknown cause. So the zero of these shifts is unsure by about that much, and those from the blank were mostly more negative than the measured ones. This layer's mean shift is negative from the blank and positive from the stack with no layer, so the calculation doesn't show which way it moves a threshold.", "threshold_shift_of_all_cells_V": {"mean": -0.127, "standard_error": 0.06, "cells": 128, "mean_from_the_stack_with_no_layer": 0.138}, "r2SCAN": {"vacuum_step_hafnia_less_silica_eV": -0.955, "slab_gap_eV": 3.062, "highest_filled_state_shares": {"O": 0.95, "Si": 0.0, "Hf": 0.05, "Tb": 0.0, "Ti": 0.0}, "lowest_empty_state_shares": {"O": 0.17, "Si": 0.0, "Hf": 0.02, "Tb": 0.0, "Ti": 0.81}, "threshold_shift_V": 0.221, "largest_force_left_eV_per_angstrom": 0.112, "dopants": {"Tb": {"effective_coordination_number": 4.73, "oxygen_bond_angstrom": 2.222, "share_of_its_oxygens_on_Si": 0.7, "share_of_its_oxygens_on_Hf": 0.2}, "Ti": {"effective_coordination_number": 4.47, "oxygen_bond_angstrom": 1.893, "share_of_its_oxygens_on_Si": 0.3, "share_of_its_oxygens_on_Hf": 0.65}}, "Si_O_Si_bridges": 43, "oxygens_on_one_Si": 11, "O_O_bonds": 0}, "structure_from_the_learned_potentials": {"cell_angstrom": [10.5, 10.5, 29.0], "elements": "O O Si O O O O O O O Si O O O Si Si O O Si Si O O Si Si O O Si O Si Si O Si Si Si Si Si O Si Si O Si O Si O O O O O Si O O O O O O Si O O O O O O O Si O O Si O O O O O O Hf Hf Hf O O O Hf O O O O O Hf O O O Hf Hf Hf O O O Hf O O O O O Hf O O O O O O O Hf O O O O Hf O Hf O O Hf Hf O O O Hf O O O O O Hf O Hf Hf Hf Hf O Hf O O O Hf O Hf O Tb O O Tb Ti O O Ti O O Ti O Ti Ti O O O O Ti O O O", "tags": "10100010110100101111011010000011100011111111101011110000100000100001011122112221211122111112122221211212212122121111121221112222222111121112222111111111111111111111111", "positions_angstrom": [[8.345, 8.69, 10.043], [10.096, 2.97, 6.122], [1.376, 9.828, 11.333], [10.276, 7.886, 8.246], [8.275, 9.634, 7.602], [0.673, 5.413, 7.364], [8.405, 5.072, 10.303], [6.567, 9.819, 5.457], [1.08, 6.318, 9.846], [0.914, 0.322, 12.573], [7.968, 6.648, 6.471], [9.32, 6.399, 13.69], [10.433, 0.871, 7.667], [6.603, 4.826, 8.463], [6.167, 7.456, 12.106], [10.237, 1.318, 6.112], [2.762, 5.592, 16.754], [9.334, 1.846, 13.31], [8.292, 1.604, 12.036], [1.573, 4.925, 10.541], [8.426, 7.992, 5.616], [3.4, 2.739, 11.366], [6.414, 3.492, 12.306], [3.906, 7.888, 8.021], [2.233, 8.32, 11.648], [9.047, 0.356, 5.488], [1.273, 0.52, 8.498], [5.052, 3.951, 6.642], [8.095, 9.594, 5.989], [8.754, 8.41, 8.554], [6.052, 3.946, 10.793], [3.686, 8.929, 11.026], [3.138, 2.728, 9.746], [2.573, 0.771, 5.958], [4.541, 2.48, 7.093], [5.128, 10.182, 6.122], [3.012, 10.398, 11.073], [10.413, 0.653, 13.829], [8.75, 9.007, 11.552], [7.665, 8.125, 12.426], [6.808, 5.165, 10.041], [4.985, 8.557, 11.913], [2.038, 5.535, 15.299], [2.615, 4.268, 9.511], [2.118, 5.181, 12.05], [2.347, 10.496, 7.394], [6.72, 1.882, 12.339], [4.578, 6.407, 7.872], [9.353, 3.774, 10.104], [0.243, 4.043, 10.873], [6.264, 6.539, 10.763], [8.761, 2.394, 10.701], [7.896, 7.128, 8.04], [5.435, 1.147, 6.804], [3.135, 2.264, 6.296], [9.962, 4.317, 7.085], [8.435, 0.04, 11.792], [4.354, 2.448, 8.699], [2.32, 7.533, 7.783], [6.473, 6.124, 6.114], [8.878, 5.3, 6.361], [1.109, 0.936, 5.277], [4.032, 8.427, 9.536], [0.96, 6.769, 8.258], [9.624, 3.639, 8.531], [4.681, 8.892, 7.008], [5.628, 5.337, 7.265], [1.886, 1.82, 9.253], [3.78, 10.468, 5.198], [10.325, 8.695, 11.76], [8.574, 0.706, 16.349], [0.847, 10.049, 9.77], [5.846, 5.69, 21.791], [7.101, 2.188, 23.372], [8.737, 3.952, 18.364], [3.498, 4.077, 18.375], [8.569, 5.692, 21.978], [5.846, 2.188, 21.79], [5.809, 0.439, 23.747], [2.886, 9.488, 19.737], [5.807, 7.445, 23.747], [4.546, 0.225, 20.199], [4.638, 2.336, 18.108], [1.857, 3.661, 19.462], [0.554, 3.94, 23.739], [9.685, 7.44, 22.265], [9.39, 9.244, 17.817], [4.827, 7.439, 16.116], [4.654, 3.949, 20.133], [3.607, 7.178, 17.947], [6.012, 2.263, 19.604], [7.103, 9.187, 23.372], [7.08, 0.438, 19.822], [3.321, 2.191, 21.986], [5.849, 9.185, 21.789], [9.683, 3.94, 22.264], [0.555, 0.44, 23.74], [9.984, 7.188, 20.076], [8.571, 9.189, 21.978], [3.286, 2.426, 14.295], [10.232, 5.617, 18.034], [4.433, 7.443, 22.277], [7.539, 2.306, 18.192], [8.25, 7.438, 23.795], [2.995, 3.94, 23.799], [4.521, 7.657, 20.084], [5.807, 3.942, 23.747], [10.296, 2.07, 17.997], [8.248, 3.94, 23.791], [1.846, 9.189, 23.372], [2.708, 5.884, 19.249], [0.553, 7.44, 23.74], [9.756, 0.655, 20.128], [9.914, 3.923, 20.085], [6.231, 5.694, 19.667], [4.809, 0.436, 15.906], [0.777, 1.997, 19.752], [0.597, 5.684, 21.783], [7.186, 3.958, 19.927], [1.847, 5.688, 23.371], [7.102, 5.69, 23.372], [2.032, 0.618, 19.321], [6.848, 9.605, 17.621], [4.963, 3.737, 15.984], [9.684, 0.441, 22.266], [3.318, 9.193, 21.986], [2.994, 0.441, 23.802], [3.319, 5.692, 21.985], [0.594, 2.188, 21.784], [8.25, 0.439, 23.794], [4.435, 0.441, 22.278], [9.366, 3.577, 16.375], [8.958, 7.272, 18.327], [8.615, 0.565, 18.439], [5.988, 9.241, 19.577], [4.435, 3.942, 22.275], [0.942, 4.323, 15.091], [5.205, 5.591, 15.186], [7.262, 5.49, 15.246], [0.596, 9.185, 21.784], [8.567, 2.189, 21.978], [1.848, 2.19, 23.371], [2.993, 7.44, 23.8], [0.811, 5.578, 19.705], [5.191, 3.996, 13.243], [9.116, 4.301, 14.382], [2.013, 8.233, 18.544], [9.766, 9.781, 14.407], [0.825, 6.962, 12.821], [8.67, 9.533, 15.952], [2.402, 2.795, 16.9], [8.761, 7.48, 16.142], [3.381, 3.638, 13.017], [5.957, 6.735, 13.538], [6.994, 8.95, 15.089], [4.077, 2.178, 16.076], [4.996, 5.591, 18.102], [7.868, 7.104, 14.582], [5.564, 9.34, 16.343], [1.465, 6.937, 14.804], [0.621, 1.467, 15.055], [7.78, 4.118, 12.799], [7.216, 7.593, 19.567], [0.579, 2.732, 16.32], [4.418, 9.141, 18.105], [3.336, 5.215, 14.308], [7.686, 5.637, 18.145]]}, "structure_after_r2SCAN": {"cell_angstrom": [10.5, 10.5, 29.0], "elements": "O O Si O O O O O O O Si O O O Si Si O O Si Si O O Si Si O O Si O Si Si O Si Si Si Si Si O Si Si O Si O Si O O O O O Si O O O O O O Si O O O O O O O Si O O Si O O O O O O Hf Hf Hf O O O Hf O O O O O Hf O O O Hf Hf Hf O O O Hf O O O O O Hf O O O O O O O Hf O O O O Hf O Hf O O Hf Hf O O O Hf O O O O O Hf O Hf Hf Hf Hf O Hf O O O Hf O Hf O Tb O O Tb Ti O O Ti O O Ti O Ti Ti O O O O Ti O O O", "tags": "10100010110100101111011010000011100011111111101011110000100000100001011122112221211122111112122221211212212122121111121221112222222111121112222111111111111111111111111", "positions_angstrom": [[8.398, 8.73, 10.039], [10.096, 2.97, 6.122], [1.524, 9.831, 11.263], [10.276, 7.886, 8.246], [8.275, 9.634, 7.602], [0.673, 5.413, 7.364], [8.458, 5.064, 10.281], [6.567, 9.819, 5.457], [1.096, 6.323, 9.84], [1.066, 0.358, 12.452], [7.968, 6.648, 6.471], [9.55, 6.348, 13.551], [10.433, 0.871, 7.667], [6.603, 4.826, 8.463], [6.311, 7.453, 12.059], [10.237, 1.318, 6.112], [3.229, 5.526, 16.607], [9.5, 1.817, 13.282], [8.422, 1.571, 12.032], [1.597, 4.942, 10.545], [8.426, 7.992, 5.616], [3.479, 2.751, 11.342], [6.563, 3.431, 12.274], [3.906, 7.888, 8.021], [2.418, 8.376, 11.65], [9.047, 0.356, 5.488], [1.273, 0.52, 8.498], [5.052, 3.951, 6.642], [8.095, 9.594, 5.989], [8.754, 8.41, 8.554], [6.154, 3.902, 10.78], [3.853, 8.978, 10.996], [3.14, 2.729, 9.74], [2.573, 0.771, 5.958], [4.541, 2.48, 7.093], [5.128, 10.182, 6.122], [3.154, 10.434, 10.964], [10.601, 0.62, 13.742], [8.907, 8.985, 11.528], [7.843, 8.05, 12.371], [6.862, 5.148, 10.028], [5.176, 8.614, 11.858], [2.358, 5.535, 15.231], [2.618, 4.266, 9.503], [2.176, 5.218, 12.031], [2.347, 10.496, 7.394], [6.841, 1.819, 12.336], [4.578, 6.407, 7.872], [9.4, 3.755, 10.11], [0.286, 4.035, 10.886], [6.325, 6.529, 10.722], [8.856, 2.339, 10.669], [7.896, 7.128, 8.04], [5.435, 1.147, 6.804], [3.135, 2.264, 6.296], [9.962, 4.317, 7.085], [8.583, 0.002, 11.827], [4.354, 2.448, 8.699], [2.32, 7.533, 7.783], [6.473, 6.124, 6.114], [8.878, 5.3, 6.361], [1.109, 0.936, 5.277], [4.12, 8.41, 9.522], [0.96, 6.769, 8.258], [9.624, 3.639, 8.531], [4.681, 8.892, 7.008], [5.628, 5.337, 7.265], [1.874, 1.83, 9.255], [3.78, 10.468, 5.198], [10.482, 8.675, 11.692], [8.999, 0.661, 16.203], [0.932, 10.006, 9.731], [6.451, 5.633, 21.576], [7.706, 2.131, 23.158], [9.238, 3.883, 18.216], [4.054, 4.005, 18.141], [9.174, 5.635, 21.763], [6.452, 2.132, 21.576], [6.414, 0.382, 23.533], [3.385, 9.476, 19.578], [6.412, 7.388, 23.532], [5.098, 0.18, 19.997], [5.105, 2.21, 17.932], [2.404, 3.616, 19.227], [1.159, 3.884, 23.524], [10.29, 7.383, 22.051], [9.795, 9.186, 17.635], [5.114, 7.455, 15.953], [5.221, 3.909, 19.892], [4.083, 7.134, 17.84], [6.522, 2.181, 19.391], [7.708, 9.13, 23.158], [7.633, 0.346, 19.602], [3.926, 2.134, 21.772], [6.454, 9.128, 21.574], [10.288, 3.883, 22.05], [1.16, 0.383, 23.525], [10.518, 7.118, 19.869], [9.176, 9.132, 21.764], [3.532, 2.384, 14.197], [10.777, 5.557, 17.814], [5.038, 7.386, 22.062], [8.03, 2.243, 18.016], [8.855, 7.381, 23.581], [3.6, 3.883, 23.584], [5.117, 7.549, 19.867], [6.412, 3.886, 23.533], [10.744, 2.064, 17.841], [8.853, 3.883, 23.576], [2.451, 9.132, 23.158], [3.29, 5.787, 19.105], [1.158, 7.383, 23.525], [10.349, 0.595, 19.931], [10.481, 3.876, 19.894], [6.75, 5.642, 19.431], [5.086, 0.339, 15.69], [1.339, 1.972, 19.537], [1.202, 5.627, 21.568], [7.718, 3.905, 19.73], [2.452, 5.631, 23.156], [7.707, 5.633, 23.158], [2.564, 0.579, 19.051], [7.242, 9.489, 17.358], [5.2, 3.674, 15.908], [10.289, 0.384, 22.052], [3.924, 9.136, 21.772], [3.599, 0.384, 23.587], [3.924, 5.635, 21.77], [1.198, 2.131, 21.57], [8.855, 0.382, 23.579], [5.04, 0.384, 22.063], [9.754, 3.52, 16.211], [9.48, 7.201, 18.132], [9.179, 0.54, 18.277], [6.521, 9.172, 19.349], [5.04, 3.886, 22.061], [1.331, 4.275, 14.971], [5.456, 5.531, 15.128], [7.52, 5.436, 15.111], [1.201, 9.128, 21.57], [9.172, 2.132, 21.764], [2.453, 2.133, 23.156], [3.598, 7.383, 23.585], [1.363, 5.527, 19.487], [5.386, 3.973, 13.233], [9.394, 4.251, 14.232], [2.483, 8.133, 18.502], [10.021, 9.705, 14.275], [1.051, 7.032, 12.867], [8.919, 9.471, 15.844], [2.783, 2.672, 16.766], [9.058, 7.431, 15.974], [3.552, 3.644, 12.983], [6.122, 6.698, 13.466], [7.282, 8.899, 14.896], [4.384, 2.06, 15.928], [5.532, 5.556, 17.811], [8.103, 7.057, 14.45], [5.87, 9.263, 16.151], [1.689, 6.929, 14.881], [0.922, 1.408, 14.906], [7.968, 4.012, 12.711], [7.755, 7.541, 19.348], [0.967, 2.7, 16.136], [4.843, 9.113, 17.966], [3.599, 5.285, 14.159], [8.216, 5.575, 17.956]]}, "notes_on_the_results": {"known_limit": "Where our DFT code holds a lanthanide's 4f shell in the core, it uses pslibrary's PAW files with an added f projector. That projector was set by agreement with VASP, so a repeat in VASP isn't wholly independent. "}, "run_times": ["melt and quench of 2 cells with the learned potential PET-MAD, 64 runs (167 atoms): 2,082 to 5,155 s each on 4 vCPUs (AMD EPYC, Intel Xeon).", "r²SCAN relaxation in our DFT code, 128 runs (167 atoms): 120 to 1,335 s each on 16 vCPUs (AMD EPYC, Intel Xeon).", "HSE06 single point in our DFT code, 4 runs (167 atoms): 457 to 1,070 s each on 16 vCPUs (AMD EPYC, Intel Xeon)."]}